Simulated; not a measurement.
{"formula": "La3YO6", "space_group": "Ia-3", "property": "point defect", "of": {"defect": "Y on La's site"}, "method": {"name": "HSE06 supercell at one k-point, with the atoms relaxed from where r²SCAN left them after a search in PBEsol, and corrected for its size, with r²SCAN's changes of energy in a larger supercell of 160 atoms", "program": "VASP 6.6.1, with our DFT code for the band gap and the permittivities, and pydefect 0.10.1 for the correction", "known_error": "This sort of defect wasn't checked systematically, but donors' levels deeper than 0.1 eV were 0.3 eV from measured ones on average, and anion vacancies' 0.5 eV; it binds localised holes less deeply than our study in r²SCAN, by up to 2 eV in the widest gaps; those tests had no larger supercell and no relaxation in the hybrid."}, "notes": ["An electron that might trap itself beside it wasn't sought. This Y has no valence electron left to give once the defect's charge is 0, so at +2 the further holes are on the host's atoms. Only the nearest neighbours are listed, so longer bonds may be left out.", "The remaining notes are on the crystal's structure and ground state.", "The gap in r²SCAN is typically 20 to 30% too narrow, by our tests."], "caution": "Some of these results are doubtful; see the notes after them.", "structure": {"cell": {"a": 11.192}, "sites": [["La", "24d", 0.2815, 0, 0.25], ["Y", "8a", 0, 0, 0], ["O", "48e", 0.0954, 0.1343, 0.6266]], "relaxed_in": "r²SCAN", "starting_structure": "an ordered model of a disordered alloy, made by putting other elements into a structure from the Materials Project or the Crystallography Open Database and relaxing it with the learned potential PET-OMat"}, "values": {"host_band_gap_eV": 4.53, "stable_charges": [2, 0], "transition_levels": [{"charges": "+2/0", "above_valence_band_eV": 0.57, "below_conduction_band_eV": 3.96}]}, "ground_state": {"method": "r²SCAN", "program": "our DFT code", "energy_above_hull_meV_per_atom": 23, "magnetic_order": "none"}, "notes_on_the_results": {"notes": ["Charges from +2 to −2 were calculated, in a supercell of 80 atoms whose images lie 11.2 Å apart. There, at one mean-value k-point, away from Γ, VASP relaxed 29 defect structures with PBEsol, and then, with r²SCAN, the best at each charge that the defect held. A relaxation stops, often at its first step in the second functional, once it is predicted to gain under 4 meV more in the first or 8 meV in the second, and that gain is counted. One that runs out of steps may have up to 50 meV left. The size correction (after Kumagai and Oba) uses a static permittivity of 16.4.", "VASP then relaxed the perfect cell and three of the defect's structures in HSE06, on the same lattice. The perfect cell's atoms moved by up to 0.01 Å, which gained 0.02 eV, and the defect's structures were given the same moves beforehand. The valence-band top is the perfect cell's highest level, moved by r²SCAN's step from its k-point to the true top. The gap of 4.53 eV is HSE06's by our DFT code on r²SCAN's structure, plus the 0.01 eV by which relaxing widened it at the cell's k-point.", "With r²SCAN, VASP also relaxed the states that are stable or nearly so in a larger supercell, of 160 atoms whose images lie 15.8 Å apart, and corrected them likewise. That changed their energies by +0.01 eV at +2, −0.02 eV at +1 and −0.01 eV at 0. HSE06 wasn't run in that cell, and its energies at those charges are given the same changes.", "As the Fermi level rises through the gap, the defect's charge goes from +2 to 0. (+2/0) lies 0.57 eV above the valence-band top and 3.96 eV below the conduction-band bottom. It takes more than one electron at once (negative U), and there the charge +1 lies 0.29 eV higher. No negative state was found to be stable in the gap.", "Counting from the valence-band top, the study from r²SCAN's energies, in HSE06's gap of 4.52 eV on r²SCAN's structure, has (+2/+1) unsettled at 0.28 eV; (+1/0) at 0.53 eV. That study's energy at a charge of +1 isn't plain r²SCAN's, whose self-interaction tends to spread a carrier. The trapped hole's energy is taken from its orbital, as calculated in the same structure without that carrier.", "At a charge of 0, it has 6 O at 2.31 to 2.34 Å, where La had 6 O at 2.42 to 2.45 Å. At a charge of +2, it has 6 O at 2.23 to 2.29 Å, where La had 6 O at 2.42 to 2.45 Å, and lies 0.3 Å off the site, and 2 O atoms have moved 0.9 Å off their sites, and two O have formed a bond of 1.50 Å.", "The defect's own relaxation in HSE06 gained 0.04 eV at +2, 0.03 eV at +1 and 0.02 eV at 0. With self-interaction taken out, the study in r²SCAN traps a hole 0.53 eV from the valence-band top, at a charge of +1. Methods can differ by half an eV or more on such a carrier, even on one structure.", "The following capture's numbers are only for information, and aren't settled, since one of its two states isn't counted as stable. At a charge of +2 the defect can capture an electron from the conduction-band bottom, which frees 3.68 eV. The atoms then move, by 5.1 amu^½ Å in mass-weighted distance, and give 3.71 eV to phonons, which is more than that, so it gives off no light. Of that relaxation, 0.30 eV is the correction for the cell's size, mostly for the ions' polarisation beyond it. The motion and its forces are only those within the cell. By the forces that set off that motion, the phonons' mean energy is 32 meV, and so the Huang–Rhys factor is 118. The two states' parabolas cross 0.00 eV up, which is the classical barrier to capture without light. Any error in HSE06's gap passes into these energies. This capture is at the level (+2/+1), 0.86 eV above the valence-band top and 3.68 eV below the conduction-band bottom. That isn't among the levels above, since the state at a charge of +1 misses being stable by 0.29 eV where it comes nearest. In that state, with one unpaired electron and 68% of the atoms' spin on one O, it has 6 O at 2.25 to 2.36 Å, where La had 6 O at 2.42 to 2.45 Å.", "Much of the conduction-band bottom lies on La, whose 4f levels r²SCAN misplaces, so the defect's levels are less sure than usual.", "In the study in r²SCAN, the last hole at a charge of +2 is bound hardly more deeply, if at all, than one that traps itself in the perfect crystal, which gains 0.32 eV with its self-interaction avoided. So it may belong or pass to the host, and that charge may not be stable. HSE06 often makes so wide a gap too narrow, by a few tenths of an eV or, in the widest, by over 2 eV, so levels may lie further from one edge or both than is given, and one just inside the true gap may be missed.", "The remaining notes are on the crystal's structure and ground state.", "Another structure of this formula, one built by analogy in space group R-3, lies 20 meV per atom below the crystal."]}, "run_times": {"this_property": ["Our DFT code, r²SCAN single point (40 atoms, 3×3×3 k-mesh): 16 s on 4 vCPUs (AMD EPYC).", "Our DFT code, HSE06 single point with band energies (40 atoms, 2×2×2 k-mesh, bands at 1 k-point): 2.9 min on 16 vCPUs (AMD EPYC).", "Our DFT code, r²SCAN single point with band energies (40 atoms, 3×3×3 k-mesh, bands at 4 k-points): 8 s on 16 vCPUs (AMD EPYC).", "Our DFT code, r²SCAN DFPT Γ-point phonons, permittivity and Born charges with their ground state (40 atoms, 3×3×3 k-mesh, further k-points of its own for the field's response): 2.1 min on 16 vCPUs (AMD EPYC).", "pydefect, finite-size charge corrections, 39 runs: 2 to 11 s each on 4 vCPUs, summing to 2.4 min.", "Its runs, timed or not, include those on the perfect crystal, and the semilocal search for the defect's structures."]}}